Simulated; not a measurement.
{"formula": "KSi2O4(OH)", "space_group": "C2/m", "property": "Bader charges", "method": {"name": "r²SCAN, with Bader's analysis of the density", "program": "our DFT code", "known_error": "In our tests on over 100 crystals, our DFT code's and VASP's mean charges of an element differed by 0.01 e in the median, and by about 0.3 e at most, in perchlorates, where our DFT code's match a calculation with all the electrons."}, "notes": ["Sites are numbered by element in the order of the structure's list, and are given only where an element's atoms differ by 0.05 e or more.", "A Bader charge is not an oxidation state: in a salt it's usually smaller, and in an alloy it also counts how the atoms share the space.", "Our own script averages the atoms' charges, and gives any maximum of the density on a bond between two like atoms of a non-metal or metalloid to those atoms.", "The remaining notes are on the crystal's structure and ground state.", "The gap in r²SCAN is typically 20 to 30% too narrow, by our tests."], "structure": {"cell": {"a": 14.503, "b": 8.386, "c": 9.708, "beta": 123.23}, "sites": [["K", "2a", 0, 0, 0], ["K", "2c", 0, 0, 0.5], ["K", "4i", 0.3141, 0, 0.4779], ["H", "8j", 0.0856, 0.2323, 0.3026], ["Si", "8j", 0.0938, 0.3142, 0.7904], ["Si", "8j", 0.1947, 0.3152, 0.1739], ["O", "4i", 0.3179, 0, 0.7865], ["O", "4i", 0.3854, 0, 0.2354], ["O", "8j", 0.03, 0.2581, 0.3423], ["O", "8j", 0.1216, 0.2869, 0.9746], ["O", "8j", 0.1576, 0.1969, 0.2608], ["O", "8j", 0.1752, 0.2073, 0.7617]], "relaxed_in": "r²SCAN", "starting_structure": "a calculated one from the Materials Project"}, "values": {"mean_charges_e": {"K": 0.89, "H": 0.67, "Si": 3.34, "O": -1.65}, "charges_of_unlike_sites_e": {"O1": -1.7, "O2": -1.7, "O3": -1.56, "O4": -1.7, "O5": -1.59, "O6": -1.7}, "mean_basin_volumes_Å3": {"K": 20.4, "H": 1.2, "Si": 2.8, "O": 18.5}}, "ground_state": {"method": "r²SCAN", "program": "our DFT code", "energy_above_hull_meV_per_atom": 0, "magnetic_order": "none"}, "notes_on_the_results": {"notes": ["The basins leave out 3% of the cell, where the density is under 0.001 electrons per bohr³."]}, "run_times": {"this_property": ["Our DFT code, r²SCAN single point with Bader charges (36 atoms, 84 k-points): 20 s on 16 vCPUs (AMD EPYC)."]}}